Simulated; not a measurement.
{"formula": "AuGaS2", "space_group": "Cc", "property": "second-order optical susceptibility", "method": {"name": "r²SCAN perturbation theory to third order, for the electrons at low frequency with the ions held", "program": "The DFT code, with our own scripts for the figures over directions", "known_error": "In our tests on 17 crystals with gaps over 1.5 eV in r²SCAN, a main entry was typically 15% from the one measured with infrared light and at worst 3 times it, in NaNO₂, and small entries were far rougher."}, "notes": ["The response has local fields but no excitons, and keeps r²SCAN's own gap, which is about 1.7 eV on its k-mesh, though a mesh can miss the band edges.", "d is half of χ⁽²⁾, in Voigt's notation with x along a, y along b and z normal to both. Symmetry, and Kleinman's at low frequency, gives the entries that aren't listed, and all change sign in the inverted crystal.", "A powder's d is Kurtz and Perry's root mean square over orientations, which ignores phase matching. The largest d is a size, without its sign.", "The values leave out spin–orbit coupling.", "The remaining notes are on the crystal's structure and ground state.", "The gap in r²SCAN is typically 20 to 30% too narrow, by our tests.", "With spin–orbit coupling a gap in r²SCAN is usually too narrow, so it needn't be nearer the real one than the gap without."], "caution": "The crystal's structure or ground state is in some doubt; see the notes after the results.", "structure": {"cell": {"a": 8.648, "b": 8.611, "c": 6.265, "beta": 131.18}, "sites": [["Au", "4a", 0, 0.0125, 0], ["Ga", "4a", 0.0865, 0.3797, 0.4597], ["S", "4a", 0.1691, 0.38, 0.1793], ["S", "4a", 0.2568, 0.1706, 0.7707]], "relaxed_in": "r²SCAN", "starting_structure": "a calculated one from the Alexandria database"}, "values": {"powder_d_pm_per_V": 18.5, "largest_d_with_pump_and_harmonic_polarised_alike_pm_per_V": 30.6, "light_polarised_for_that_d": "at θ = 59° from z and φ = 0° from x", "d_pm_per_V": {"d31": -21.5, "d32": 20.6, "d11": -9.29, "d33": 5.43, "d12": 4.54, "d13": -1.59}, "refractive_indices_for_light_polarised": {"at θ = 25° from z and φ = 180° from x": 2.549, "along b": 2.565, "at θ = 65° from z and φ = 0° from x": 2.74}, "miller_ratio_pm_per_V": 0.092}, "ground_state": {"method": "r²SCAN", "program": "dft", "energy_above_hull_meV_per_atom": 34, "magnetic_order": "none"}, "notes_on_the_results": {"notes": ["Miller's ratio is the powder's d over the cube of the mean linear susceptibility. The run bounds its own numerical error at 0.04 pm/V in an entry of d.", "The remaining notes are on the crystal's structure and ground state.", "Learned potentials relaxed some other structures of this formula and put them higher, and DFT didn't calculate them, so one may still be lower."]}, "run_times": {"this_property": ["r²SCAN DFPT Raman tensors and χ⁽²⁾ with their ground state (8 atoms, 4×4×4 k-mesh, 6×6×6 k-mesh for the density and further k-points of its own for the field's response): 2.1 min on 16 vCPUs (AMD EPYC)."]}}